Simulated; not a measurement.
{"formula": "TaCl4F", "space_group": "I-4", "property": "band gap", "method": {"name": "HSE06, without phonons or spin–orbit coupling, but for the values that name the coupling", "program": "dft", "known_error": "In our tests on crystals of molecules or rare-gas atoms, HSE06's gap was 2 to 4.6 eV narrower than our G₀W₀'s and 3.8 narrower than one measured band gap, though 0.3 above one edge of absorption."}, "notes": ["HSE06's band edges were sought on its k-mesh, at points where the ground state's bands lie at or near their edges, and where its own levels pointed to a narrower gap. So a place that symmetry doesn't fix is usually taken from those bands, and is only rough.", "The change that spin–orbit coupling makes to the gap is from HSE06 made self-consistent with it.", "Coordinates of k are in the reciprocal axes of the conventional cell."], "caution": "The crystal's structure or ground state is in some doubt; see the notes after the results.", "values": {"band_gap_eV": 4.33, "gap_type": "indirect, but nearly direct", "valence_top_at": "near k = (0.34, 0.1, 0.44)", "conduction_bottom_at": "near k = (0, 0, 0.56)", "least_direct_gap_eV": 4.35, "least_direct_gap_at": "near k = (0.08, 0, 0.41)", "band_gap_with_spin_orbit_eV": 4.25, "gap_type_with_spin_orbit": "direct, or nearly so", "least_direct_gap_with_spin_orbit_eV": 4.25}, "structure": {"cell": {"a": 12.496, "c": 7.98}, "sites": [["Ta", "8g", 0.0476, 0.227, 0.0314], ["Cl", "8g", 0.042, 0.1701, 0.3066], ["Cl", "8g", 0.0368, 0.2336, 0.743], ["Cl", "8g", 0.0604, 0.6299, 0.0709], ["Cl", "8g", 0.1921, 0.7085, 0.4519], ["F", "8g", 0.0825, 0.8751, 0.0085]], "relaxed_in": "r²SCAN+rVV10", "starting_structure": "a measured one from the Crystallography Open Database"}, "ground_state": {"method": "r²SCAN+rVV10", "program": "dft", "energy_above_hull_meV_per_atom": 0, "band_gap_eV": 3.44, "band_gap_with_spin_orbit_eV": 3.35, "magnetic_order": "none"}, "notes_on_the_results": {"notes": ["At their nearest, the two edges' k-points lie 0.20 Å⁻¹ apart.", "The remaining notes are on the crystal's structure and ground state.", "The crystal's relaxation moved far from the starting structure."]}, "run_times": {"this_property": ["HSE06 single point with band energies, 2 runs (24 atoms, 3×3×3 k-mesh): 52 s (bands at 3 k-points) and 76 s (bands at 8 k-points) on 16 vCPUs (AMD EPYC).", "HSE06+SOC single point with band energies (24 atoms, 3×3×3 k-mesh, bands at 3 k-points): 4.0 min on 32 vCPUs (AMD EPYC).", "Together these used 2.7 vCPU-hours."]}}